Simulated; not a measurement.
{"formula": "In3SbSe6", "space_group": "P2_1/m", "property": "point defect", "of": {"defect": "Se vacancy", "site": ["Se", "2e", 0.6419, 0.25, 0.0564]}, "method": {"name": "DD-RSH-CAM supercell at one k-point, with the atoms held where r²SCAN+rVV10 left them after a search in PBEsol, and corrected for its size", "program": "VASP 6.6.1, with our DFT code for the band gap and the permittivities, and pydefect 0.10.1 for the correction", "known_error": "Seven anion vacancies' levels were 0.2 eV from measured ones on average."}, "notes": ["Only the nearest neighbours are listed, so longer bonds may be left out.", "The remaining notes are on the crystal's structure and ground state.", "Without spin–orbit coupling, a narrow gap in r²SCAN+rVV10 of a compound of Sb, Te, Hg or Tl can be too wide as well as too narrow."], "caution": "Some of these results are doubtful; see the notes after them.", "values": {"host_band_gap_eV": 1.15, "stable_charges": [2, 0], "further_charges_may_be_stable": true, "transition_levels": [{"charges": "+2/0", "above_valence_band_eV": 0.59, "below_conduction_band_eV": 0.56}]}, "structure": {"cell": {"a": 11.58, "b": 3.947, "c": 12.878, "beta": 118.8}, "sites": [["In", "2e", 0.0666, 0.25, 0.3834], ["In", "2e", 0.2673, 0.25, 0.0463], ["In", "2e", 0.6424, 0.25, 0.6897], ["Sb", "2e", 0.2742, 0.25, 0.763], ["Se", "2e", 0.0497, 0.25, 0.7762], ["Se", "2e", 0.3163, 0.25, 0.4353], ["Se", "2e", 0.4863, 0.25, 0.2578], ["Se", "2e", 0.6419, 0.25, 0.0564], ["Se", "2e", 0.8538, 0.25, 0.9033], ["Se", "2e", 0.8538, 0.25, 0.4183]], "relaxed_in": "r²SCAN+rVV10", "starting_structure": "a calculated one from the Alexandria database"}, "ground_state": {"method": "r²SCAN+rVV10", "program": "our DFT code", "energy_above_hull_meV_per_atom": 50, "magnetic_order": "none"}, "notes_on_the_results": {"notes": ["By its imaginary polar vibration the perfect crystal would distort at 0 K, and these numbers are for the undistorted form.", "Charges from +2 to 0 were calculated, in a supercell of 60 atoms whose images lie 11.6 Å apart. There, at one mean-value k-point, away from Γ, VASP relaxed ten defect structures with PBEsol, and then, with r²SCAN+rVV10, the best at each charge that the defect held. A relaxation stops, often at its first step in the second functional, once it is predicted to gain under 4 meV more in the first or 8 meV in the second, and that gain is counted. One that runs out of steps may have up to 50 meV left. The size correction (after Kumagai and Oba) uses a static permittivity taken as 17 to over 200 by axis. In our DFT code's perturbation theory with r²SCAN a polar vibration is imaginary, at 59i cm⁻¹, so the crystal has no static permittivity of its own, and that vibration is taken as real and very soft. Of three sites it is on the one that is lowest at a charge of +2, by 0.29 and 0.31 eV in PBEsol. Its other charges were started only there, and on another site its levels may differ. Of the six sites that Se has, only three were calculated.", "VASP then ran DD-RSH-CAM on two of the defect's structures and on the perfect cell, with the atoms held. Those are the states that were stable in r²SCAN or might become so, and the hybrid hasn't tested any other charge. The valence-band top is the perfect cell's highest level, moved by r²SCAN's step from its k-point to the true top, and the gap of 1.1 eV is DD-RSH-CAM's by our DFT code. These values leave out spin–orbit coupling, which narrows the ground state's gap by 0.02 eV. DD-RSH-CAM's share of exact exchange falls from 100% at short range to 8% at long range, which is the inverse of the crystal's electronic permittivity, and is half way between at 0.4 Å.", "As the Fermi level rises through the gap, the defect's charge goes from +2 to 0. (+2/0) lies 0.59 eV above the valence-band top and 0.56 eV below the conduction-band bottom. It takes more than one electron at once (negative U), and there the charge +1 lies 0.55 eV higher by a hydrogen-like estimate. No negative state was found to be stable in the gap.", "Counting from the valence-band top, the study from r²SCAN+rVV10's energies, in HSE06's gap of 1.1 eV, has (+2/0) at 0.55 eV. That puts (+2/0) 0.59 eV below HSE06's conduction-band bottom.", "At a charge of +2, its 2 nearest In (at first 2.84 Å away) move about 0.2 Å outwards, and its 2 nearest Sb (at first 2.84 Å away) move about 0.2 Å outwards. At a charge of 0, one Sb atom nearby moves 1.0 Å towards the site, and then has 2 Se at 2.62 to 2.65 Å and 1 In at 2.79 Å.", "No run was made at a negative charge, since the search stops where PBEsol shows no level of the defect's own for more electrons, so such a state isn't ruled out.", "The remaining notes are on the crystal's structure and ground state.", "The crystal's relaxation moved far from the starting structure."]}, "run_times": {"this_property": ["Our DFT code, r²SCAN DFPT permittivity and Born charges with their ground state (20 atoms, 48 k-points, 144-point k-mesh for the density and further k-points of its own for the field's response): 4.2 min on 16 vCPUs (AMD EPYC).", "Our DFT code, RPA@r²SCAN dielectric matrix at one q-point with its ground state (20 atoms, 2 k-points, 2,152 empty bands, 100 eV screening cutoff): 1.9 min on 16 vCPUs (AMD EPYC).", "Our DFT code, DD-RSH-CAM single point (20 atoms, 48 k-points): 7.0 min on 32 vCPUs (AMD EPYC).", "Our DFT code, DD-RSH-CAM's screened stand-in single point with band energies (20 atoms, 48 k-points, bands at 9 k-points): 12 min on 32 vCPUs (AMD EPYC).", "Our DFT code, r²SCAN single point (20 atoms, 18 k-points): 20 s on 4 vCPUs (AMD EPYC).", "Our DFT code, r²SCAN single point (20 atoms, 84 k-points): 17 s on 16 vCPUs (AMD EPYC).", "Our DFT code, r²SCAN single point with band energies, 3 runs (20 atoms, 48 k-points): from 26 s (bands at 56 k-points) to 39 s (bands at 100 k-points) on 16 vCPUs (AMD EPYC), summing to 93 s.", "Our DFT code, HSE06 single point with band energies (20 atoms, 48 k-points, bands at 8 k-points): 11 min on 32 vCPUs (AMD EPYC).", "Our DFT code, r²SCAN single point with band energies (20 atoms, 48 k-points, bands at 4 k-points): 13 s on 16 vCPUs (AMD EPYC).", "Our DFT code, r²SCAN DFPT Γ-point phonons, permittivity and Born charges with their ground state (20 atoms, 48 k-points, 144-point k-mesh for the density and further k-points of its own for the field's response): 6.5 min on 16 vCPUs (AMD EPYC).", "pydefect, finite-size charge corrections, 9 runs: 2 to 5 s each on 4 vCPUs, summing to 29 s.", "Its runs, timed or not, include those on the perfect crystal, and the semilocal search for the defect's structures."]}}